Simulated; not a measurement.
{"formula": "NiPdSi", "space_group": "P-62m", "property": "electron–phonon coupling and superconductivity", "method": {"name": "Harmonic phonons and their coupling to the electrons by linear response in r²SCAN, without spin–orbit coupling, and then the isotropic Eliashberg equations, with an assumed μ* of 0.13, the conventional value (arXiv:cond-mat/9604124), which we take at the phonons' root mean square energy", "program": "dft", "known_error": "In our tests on 39 superconductors it gave 0.3 to 5.5 times the measured transition temperature, and typically 1.3 times, on 20 its λ was typically 1.5 times the value inferred from experiment, and a few metals that hardly superconduct, or don't, got transitions of up to 12 K."}, "notes": ["The mesh of phonons stands for a supercell 12 Å wide. The electrons' smearing of 0.4 eV, with which the phonons were calculated, can hide a weak charge-density wave. For the sums over the Fermi surface, the phonons and their coupling were interpolated onto a much denser mesh.", "A transition temperature of zero means that none was found down to 0.1 K.", "The remaining notes are on the crystal's structure and ground state.", "A real form can lie above another if it is made at high pressure or temperature. DFT can also misrank two forms, as r²SCAN puts rutile above anatase, and hcp Co above bcc."], "caution": "Some of these results are doubtful; see the notes after them.", "structure": {"cell": {"a": 6.07, "c": 3.507}, "sites": [["Ni", "3f", 0.2523, 0, 0], ["Pd", "3g", 0.5989, 0, 0.5], ["Si", "1b", 0, 0, 0.5], ["Si", "2c", "1/3", "2/3", 0]], "relaxed_in": "r²SCAN", "starting_structure": "a calculated one from the Materials Project"}, "values": {"electron_phonon_coupling_lambda": 0.23, "lambda_by_the_element_that_moves": {"Ni": 0.06, "Pd": 0.13, "Si": 0.05}, "three_lowest_branches_share_of_lambda_percent": 32, "most_strongly_coupled_share_of_the_zone_that_gives_half_of_lambda_percent": 38, "superconducting_temperature_K": 0.0, "superconducting_temperature_at_other_mu_star_K": {"0.10": 0, "0.16": 0}, "superconducting_temperature_anisotropic_K": 0.0, "sommerfeld_coefficient_with_phonon_enhancement_mJ_per_K2_per_mol_of_formula_units": 2.0, "states_of_both_spins_at_fermi_level_per_eV_per_atom": 0.23, "plasma_energy_eV": 3.8, "root_mean_square_fermi_speed_1e6_m_per_s": 0.54, "coupling_weighted_logarithmic_mean_phonon_energy_meV": 16, "coupling_weighted_root_mean_square_phonon_energy_meV": 23, "lambda_times_mean_square_phonon_energy_meV2": 130, "phonon_energy_below_which_half_of_lambda_lies_meV": 14, "highest_phonon_energy_meV": 52}, "ground_state": {"method": "r²SCAN", "program": "dft", "energy_above_hull_meV_per_atom": 41, "magnetic_order": "none"}, "notes_on_the_results": {"notes": ["With an eighth of the points on the mesh for the Fermi surface, λ comes out 2% lower. The full mesh's density of states is within 3% of the converged one. The phonons' own mesh wasn't refined.", "The remaining notes are on the crystal's structure and ground state.", "The crystal lies 41 meV per atom above another structure of this formula, one built by analogy with a form of NiPdGe, in space group P4/nmm."]}, "run_times": {"this_property": ["r²SCAN single point, 2 runs (9 atoms): 6 s (112 k-points) and 17 s (896 k-points) on 4 vCPUs (AMD EPYC).", "r²SCAN relaxation (9 atoms, 396 k-points, 5 steps): 19 s on 4 vCPUs (AMD EPYC).", "r²SCAN DFPT electron–phonon coupling with its ground state, Boltzmann resistivity and Eliashberg equations (9 atoms, 432 k-points, 16-point q-mesh, 5,488-point fine k- and q-mesh): 6.6 min on 60 vCPUs (AMD EPYC).", "Together these used 6.6 vCPU-hours."]}}